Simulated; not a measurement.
{"formula": "Sr2NiMoO6", "space_group": "Fm-3m", "property": "band gap", "method": {"name": "HSE06, without phonons or spin–orbit coupling", "program": "dft", "known_error": "In our tests on 44 magnetic insulators of 3d metals, HSE06 missed the measured gap, mostly an edge of absorption, by 0.7 eV on average, and was usually too wide."}, "notes": ["Whether the gap is direct is judged in the zone of the magnetic cell, which is twice as large as the crystal's primitive cell and folds its bands.", "Excitations within a partly filled d shell can absorb light far below this gap.", "The remaining notes are on the crystal's structure and ground state.", "A measured crystal that otherwise matches it is reported with a distortion to a lower symmetry, which the calculated one lacks.", "A real form can lie above another if it is made at high pressure or temperature. DFT can also misrank two forms, as r²SCAN puts rutile above anatase, and hcp Co above bcc.", "r²SCAN+U can choose the wrong magnetic order, or give one to a crystal that really has none."], "structure": {"cell": {"a": 7.878}, "sites": [["Sr", "8c", 0.25, 0.25, 0.25], ["Ni", "4a", 0, 0, 0], ["Mo", "4b", 0.5, 0.5, 0.5], ["O", "24e", 0.2579, 0, 0]], "relaxed_in": "r²SCAN+U (U = 2.4 eV on Ni and 2.7 eV on Mo)", "starting_structure": "a calculated one from the Materials Project"}, "values": {"band_gap_eV": 3.6, "gap_type": "indirect, but nearly direct", "least_direct_gap_eV": 3.62, "sizes_of_the_largest_moments_within_atomic_spheres_μB": {"Ni": 1.72}}, "measured": ["Measured on Sr2NiMoO6 (I4/m): band gap 2.1 eV (nanostructure, optical absorption).", "Measured on Sr2NiMoO6 (I4/m): ordered moment 1.88 μB (for Ni, 20 K, neutron powder diffraction).", "Measured on Sr2NiMoO6 (I4/m): ordered moment 1.88 μB (for Ni, at 20 K, by neutron diffraction, on a powder)."], "ground_state": {"method": "r²SCAN+U", "program": "dft", "energy_above_hull_meV_per_atom": 6, "band_gap_eV": 2.7, "magnetic_order": "antiferromagnetic"}, "notes_on_the_results": {"notes": ["The remaining notes are on the crystal's structure and ground state.", "The crystal lies 6 meV per atom above another structure of this formula, a measured one (COD 4031530) in space group I4/m."]}, "run_times": {"this_property": ["HSE06 single point with band energies (20 atoms, 32 k-points, bands at 2 k-points, spin-polarised): 50 s on 16 vCPUs (AMD EPYC)."]}}